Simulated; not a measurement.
{"formula": "ZnBeSe2", "space_group": "Pmc2_1", "property": "second-order optical susceptibility", "method": {"name": "r²SCAN perturbation theory to third order, for the electrons at low frequency with the ions held", "program": "The DFT code, with our own scripts for the figures over directions", "known_error": "In our tests on 17 crystals with gaps over 1.5 eV in r²SCAN, a main entry was typically 15% from the one measured with infrared light and at worst 3 times it, in NaNO₂, and small entries were far rougher."}, "notes": ["The response has local fields but no excitons, and keeps r²SCAN's own gap, which is about 3.0 eV on its k-mesh, though a mesh can miss the band edges.", "d is half of χ⁽²⁾, in Voigt's notation with x, y and z along a, b and c. Symmetry, and Kleinman's at low frequency, gives the entries that aren't listed, and all change sign in the inverted crystal.", "A powder's d is Kurtz and Perry's root mean square over orientations, which ignores phase matching. The largest d is a size, without its sign.", "Miller's ratio is the powder's d over the cube of the mean linear susceptibility.", "The remaining notes are on the crystal's structure and ground state.", "The gap in r²SCAN is typically 20 to 30% too narrow, by our tests."], "structure": {"cell": {"a": 3.802, "b": 6.64, "c": 6.288}, "sites": [["Zn", "2a", 0, 0.171, 0], ["Be", "2b", 0.5, 0.3395, 0.4964], ["Se", "2a", 0, 0.1822, 0.3883], ["Se", "2b", 0.5, 0.3525, 0.8543]], "relaxed_in": "r²SCAN", "starting_structure": "a calculated one from the Alexandria database"}, "values": {"powder_d_pm_per_V": 6.47, "largest_d_with_pump_and_harmonic_polarised_alike_pm_per_V": 13.9, "light_polarised_for_that_d": "along c", "d_pm_per_V": {"d33": 13.9, "d32": -5.74, "d31": -4.17}, "refractive_indices_for_light_polarised": {"along a": 2.417, "along b": 2.44, "along c": 2.456}, "miller_ratio_pm_per_V": 0.054}, "ground_state": {"method": "r²SCAN", "program": "dft", "energy_above_hull_meV_per_atom": 23, "magnetic_order": "none"}, "run_times": {"this_property": ["r²SCAN DFPT Raman tensors and χ⁽²⁾ with their ground state (8 atoms, 96 k-points, 360-point k-mesh for the density and further k-points of its own for the field's response): 5.7 min on 16 vCPUs (Intel Xeon)."]}}